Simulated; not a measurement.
{"formula": "SrNiN3", "space_group": "C2/m", "property": "electronic permittivity and Born charges", "method": {"name": "HSE06 perturbation theory, with the ions held, on the structure from r²SCAN", "program": "dft", "known_error": "In our tests of HSE06 on 19 crystals without moments, the electronic permittivity was typically 2% from the measured one, and at worst 35% too low."}, "notes": ["The indices and the reflectance, at normal incidence, hold well below the gap and above the vibrations, and the polarisability is by Clausius and Mossotti's relation. A single permittivity is a mean over directions, and the single index and the reflectance follow from the mean electronic permittivity. The principal indices are listed lowest first, and the birefringence is their spread.", "Tensors have x along a and y in the plane of a and b, and a Born tensor is that of the atom at its site's listed position, with a row for each direction of the field. An element's sites are numbered in the structure's order.", "The structure's stability wasn't tested in HSE06."], "caution": "Some of these results are doubtful; see the notes after them.", "values": {"electronic_permittivity": 5.88, "refractive_index": 2.43, "principal_refractive_indices": [1.842, 2.139, 3.111], "birefringence": 1.268, "reflectance_below_the_gap": 0.173, "electronic_polarisability_Å3_per_formula_unit": 12.5, "electronic_permittivity_tensor": [[4.65, 0, 0.63], [0, 3.39, 0], [0.63, 0, 9.6]], "born_charges_e": [{"site": "Sr", "mean": 2.59, "tensor": [[2.85, 0, 0.19], [0, 2.53, 0], [0.19, 0, 2.38]]}, {"site": "Ni", "mean": -0.96, "tensor": [[0.03, 0, -0.31], [0, -0.4, 0], [-0.35, 0, -2.52]]}, {"site": "N1", "mean": -2.95, "tensor": [[-0.78, 0, -1.29], [0, -0.56, 0], [-1.27, 0, -7.51]]}, {"site": "N2", "mean": -1.68, "tensor": [[-2.87, 0, -0.02], [0, -1.58, 0], [0.26, 0, -0.58]]}, {"site": "N3", "mean": 3.0, "tensor": [[0.77, 0, 1.43], [0, 0.01, 0], [1.17, 0, 8.24]]}]}, "structure": {"cell": {"a": 11.387, "b": 4.079, "c": 7.509, "beta": 103.59}, "sites": [["Sr", "4i", 0.1753, 0, 0.3049], ["Ni", "4i", 0.4617, 0, 0.3515], ["N", "4i", 0.3531, 0, 0.9717], ["N", "4i", 0.375, 0, 0.5314], ["N", "4i", 0.3955, 0, 0.1268]], "relaxed_in": "r²SCAN", "starting_structure": "a calculated one from the Alexandria database"}, "ground_state": {"method": "r²SCAN", "program": "dft", "energy_above_hull_meV_per_atom": 58, "magnetic_order": "none"}, "notes_on_the_results": {"notes": ["Where the gap without exact exchange is narrow or closed, as it is here, HSE06's electronic permittivity can be far off.", "The remaining notes are on the crystal's structure and ground state.", "At its size, the gap in r²SCAN is typically 20 to 40% too narrow, by our tests, and can be under half the real one."]}, "run_times": {"this_property": ["HSE06 single point (10 atoms, 60 k-points): 8 s on 16 vCPUs (AMD EPYC).", "HSE06 DFPT permittivity and Born charges with their ground state (10 atoms, 60 k-points, further k-points of its own for the field's response): 49 s on 16 vCPUs (AMD EPYC).", "Together these used 15 vCPU-minutes."]}}